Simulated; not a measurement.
{"formula": "Ba3MgGeN4", "space_group": "Pnna", "property": "phonon spectrum", "method": {"name": "harmonic phonons by finite displacements in r²SCAN", "program": "The DFT code for the forces and phonopy 4.13 for the interpolation, with our own scripts for the force constants and sums", "known_error": "In our tests of r²SCAN on insulators without moments, the highest optical frequency at Γ, without any longitudinal shift, was typically 1.3% from the measured one (91 crystals) and the entropy at 298 K 1.2% (62), with nine in ten within about 6 and 4%, but one soft polar mode was 30% too low."}, "notes": ["The force constants are from frozen waves at 8 distinct wavevectors, on a superlattice that is at least 12 Å across.", "The LO–TO splitting is from Born charges and ε∞ found by perturbation theory with r²SCAN.", "The sums over the modes are given whether or not the crystal survives to each temperature, and leave out anharmonicity and thermal expansion.", "An instability between the calculated wavevectors could be missed, as could a weak one to a uniform strain.", "The Debye temperature is that of a Debye spectrum with the same mean frequency, and can lie far from the usual one, which rests on the sound waves.", "The dispersion's lines are in the reciprocal axes of the conventional cell, and run from Γ up to the wave that doubles the primitive cell. A point with * is interpolated, which is least sure for the lowest branches, and can make a real mode imaginary. At ζ = 0 the longitudinal modes have their shift for that direction. Only the lowest and the highest modes are listed, and … stands for the rest.", "Wavevectors q are in the reciprocal axes of the conventional cell.", "The remaining notes are on the crystal's structure and ground state.", "The gap in r²SCAN is typically 20 to 30% too narrow, by our tests."], "structure": {"cell": {"a": 6.217, "b": 10.576, "c": 10.141}, "sites": [["Ba", "4c", 0.25, 0, 0.0904], ["Ba", "8e", 0.1147, 0.1558, 0.41], ["Mg", "4d", 0.6618, 0.25, 0.25], ["Ge", "4c", 0.25, 0, 0.7666], ["N", "8e", 0.0282, 0.0838, 0.6661], ["N", "8e", 0.1315, 0.6352, 0.6334]], "relaxed_in": "r²SCAN", "starting_structure": "a calculated one from the Materials Project"}, "values": {"has_imaginary_modes": false, "highest_frequency_cm-1": 635, "optical_frequencies_at_gamma_cm-1": [30, 44, 49, 51, 51, 57, 58, 69, 72, 73, 74, 74, 78, 79, 80, 85, 92, 93, 94, 99, 103, 106, 107, 108, 109, 112, 117, 119, 122, 124, 125, 126, 126, 128, 130, 140, 142, 144, 153, 156, 163, 170, 174, 179, 181, 200, 212, 219, 220, 229, 229, 239, 243, 250, 258, 264, 270, 276, 280, 314, 317, 325, 326, 330, 331, 332, 335, 336, 341, 346, 358, 405, 407, 419, 419, 429, 430, 432, 433, 442, 449, 454, 454, 491, 492, 498, 506, 509, 513, 515, 516, 518, 529, 531, 533, 546, 560, 570, 578, 594, 603, 625, 625, 626, 635], "frequencies_at_zone_boundary_cm-1": {"q = (0, 0, 1/2)": [29, 29, 35, 35, 45, 45, 52, 52, 64, 64, 70, 70, 74, 74, 80, 80, 83, 83, 84, 84, 89, 89, 92, 92, 100, 100, 105, 105, 109, 109, 117, 117, 123, 123, 124, 124, 133, 133, 145, 145, 153, 153, 168, 168, 168, 168, 192, 192, 215, 215, 224, 224, 232, 232, 238, 238, 258, 258, 271, 271, 285, 285, 315, 315, 326, 326, 330, 330, 333, 333, 341, 341, 354, 354, 406, 406, 419, 419, 432, 432, 435, 435, 446, 446, 454, 454, 492, 492, 502, 502, 510, 510, 522, 522, 525, 525, 538, 538, 568, 568, 590, 590, 594, 594, 624, 624, 631, 631], "q = (0, 1/2, 0)": [31, 31, 34, 34, 45, 45, 57, 57, 71, 71, 72, 72, 74, 74, 78, 78, 82, 82, 89, 89, 91, 91, 98, 98, 99, 99, 114, 114, 118, 118, 119, 119, 126, 126, 128, 128, 135, 135, 142, 142, 150, 150, 164, 164, 179, 179, 181, 181, 196, 196, 206, 206, 241, 241, 241, 241, 248, 248, 257, 257, 273, 273, 324, 324, 325, 325, 333, 333, 337, 337, 344, 344, 375, 375, 376, 376, 423, 423, 425, 425, 430, 430, 451, 451, 476, 476, 497, 497, 510, 510, 514, 514, 524, 524, 524, 524, 536, 536, 565, 565, 568, 568, 618, 618, 625, 625, 634, 634], "q = (0, 1/2, 1/2)": [40, 40, 46, 46, 50, 50, 59, 59, 67, 67, 69, 69, 76, 76, 76, 76, 83, 83, 86, 86, 89, 89, 95, 95, 100, 100, 102, 102, 109, 109, 113, 113, 123, 123, 132, 132, 141, 141, 143, 143, 159, 159, 160, 160, 173, 173, 183, 183, 187, 187, 227, 227, 239, 239, 242, 242, 248, 248, 254, 254, 290, 290, 320, 320, 326, 326, 332, 332, 340, 340, 341, 341, 374, 374, 376, 376, 422, 422, 426, 426, 433, 433, 448, 448, 479, 479, 493, 493, 499, 499, 519, 519, 522, 522, 523, 523, 544, 544, 561, 561, 574, 574, 613, 613, 626, 626, 627, 627], "q = (1/2, 0, 0)": [41, 41, 52, 52, 56, 56, 57, 57, 62, 62, 75, 75, 77, 77, 79, 79, 84, 84, 87, 87, 94, 94, 102, 102, 102, 102, 106, 106, 108, 108, 115, 115, 126, 126, 127, 127, 132, 132, 149, 149, 152, 152, 167, 167, 169, 169, 179, 179, 217, 217, 220, 220, 225, 225, 226, 226, 250, 250, 270, 270, 275, 275, 298, 298, 318, 318, 334, 334, 335, 335, 343, 343, 343, 343, 405, 405, 428, 428, 429, 429, 455, 455, 460, 460, 461, 461, 488, 488, 493, 493, 508, 508, 510, 510, 520, 520, 545, 545, 557, 557, 586, 586, 595, 595, 622, 622, 633, 633], "q = (1/2, 0, 1/2)": [45, 45, 49, 49, 60, 60, 66, 66, 67, 67, 68, 68, 75, 75, 78, 78, 82, 82, 88, 88, 90, 90, 93, 93, 97, 97, 104, 104, 109, 109, 120, 120, 124, 124, 126, 126, 127, 127, 151, 151, 157, 157, 166, 166, 173, 173, 184, 184, 213, 213, 221, 221, 224, 224, 226, 226, 251, 251, 273, 273, 281, 281, 296, 296, 316, 316, 334, 334, 336, 336, 337, 337, 347, 347, 405, 405, 423, 423, 427, 427, 455, 455, 457, 457, 462, 462, 492, 492, 493, 493, 502, 502, 513, 513, 520, 520, 546, 546, 554, 554, 590, 590, 594, 594, 622, 622, 633, 633], "q = (1/2, 1/2, 1/2)": [52, 52, 56, 56, 62, 62, 64, 64, 67, 67, 68, 68, 70, 70, 79, 79, 83, 83, 84, 84, 95, 95, 95, 95, 102, 102, 104, 104, 116, 116, 122, 122, 128, 128, 129, 129, 133, 133, 142, 142, 159, 159, 166, 166, 180, 180, 184, 184, 189, 189, 208, 208, 237, 237, 243, 243, 246, 246, 250, 250, 281, 281, 293, 293, 323, 323, 330, 330, 340, 340, 341, 341, 374, 374, 375, 375, 424, 424, 428, 428, 451, 451, 463, 463, 475, 475, 478, 478, 494, 494, 507, 507, 512, 512, 517, 517, 565, 565, 568, 568, 575, 575, 578, 578, 628, 628, 630, 630], "q = (1/2, 1/2, 0)": [53, 53, 53, 53, 59, 59, 59, 59, 69, 69, 69, 69, 76, 76, 76, 76, 88, 88, 88, 88, 97, 97, 97, 97, 110, 110, 110, 110, 118, 118, 118, 118, 128, 128, 128, 128, 136, 136, 136, 136, 160, 160, 160, 160, 180, 180, 180, 180, 200, 200, 200, 200, 239, 239, 239, 239, 248, 248, 248, 248, 284, 284, 284, 284, 331, 331, 331, 331, 339, 339, 339, 339, 375, 375, 375, 375, 429, 429, 429, 429, 457, 457, 457, 457, 473, 473, 473, 473, 507, 507, 507, 507, 513, 513, 513, 513, 563, 563, 563, 563, 578, 578, 578, 578, 629, 629, 629, 629]}, "dispersion_cm-1": {"(ζ, 0, 0)": {"ζ = 0": [0, 0, 0, 30, 44, 51, 51, 51, 57, 58, 69, 72, 73, 74, 74, 78, 79, "…", 600, 604, 625, 625, 626, 635], "ζ = 1/4*": [26, 31, 39, 50, 50, 54, 56, 59, 63, 63, 64, 71, 73, 74, 75, "…", 601, 623, 624, 629, 635], "ζ = 1/2": [41, 41, 52, 52, 56, 56, 57, 57, 62, 62, 75, 75, 77, 77, 79, 79, 84, 84, 87, 87, 94, 94, 102, 102, 102, 102, 106, 106, 108, 108, "…", 557, 557, 586, 586, 595, 595, 622, 622, 633, 633]}, "(0, ζ, 0)": {"ζ = 0": [0, 0, 0, 30, 47, 49, 51, 51, 57, 59, 69, 72, 73, 74, 74, 78, 79, "…", 603, 625, 625, 626, 633, 635], "ζ = 1/4*": [16, 18, 34, 40, 45, 46, 50, 52, 61, 69, 70, 72, 74, 74, 75, "…", 623, 625, 626, 633, 635], "ζ = 1/2": [31, 31, 34, 34, 45, 45, 57, 57, 71, 71, 72, 72, 74, 74, 78, 78, 82, 82, 89, 89, 91, 91, 98, 98, 99, 99, 114, 114, 118, 118, "…", 565, 565, 568, 568, 618, 618, 625, 625, 634, 634]}, "(0, 0, ζ)": {"ζ = 0": [0, 0, 0, 30, 44, 49, 51, 51, 57, 58, 69, 72, 73, 74, 74, 78, 79, "…", 595, 603, 625, 625, 627, 635], "ζ = 1/4*": [16, 18, 33, 36, 44, 46, 48, 55, 57, 57, 67, 71, 74, 75, 77, "…", 599, 624, 624, 629, 634], "ζ = 1/2": [29, 29, 35, 35, 45, 45, 52, 52, 64, 64, 70, 70, 74, 74, 80, 80, 83, 83, 84, 84, 89, 89, 92, 92, 100, 100, 105, 105, 109, 109, "…", 568, 568, 590, 590, 594, 594, 624, 624, 631, 631]}}, "density_of_states": {"bin_width_cm-1": 40, "percent_of_modes": [1, 13, 15, 9, 7, 6, 5, 3, 9, 2, 5, 5, 7, 4, 4, 5]}, "mean_frequency_cm-1": 275, "mean_frequency_by_element_cm-1": {"Ba": 95, "Mg": 330, "Ge": 251, "N": 403}, "debye_temperature_of_the_mean_frequency_K": 528, "widest_gap_cm-1": 12, "branch_groups": [{"branches": 76, "range_cm-1": [0, 407], "kinetic_energy_percent": {"Ba": 47, "N": 28, "Ge": 13, "Mg": 11}}, {"branches": 32, "range_cm-1": [419, 635], "kinetic_energy_percent": {"N": 83, "Mg": 10}}], "zero_point_energy_meV_per_atom": 51.2, "vibrational_free_energy_meV_per_atom": {"50 K": 51, "100 K": 47, "200 K": 32, "298 K": 8, "600 K": -103, "1000 K": -309}, "vibrational_entropy_J_per_K_mol_atoms": {"50 K": 3.4, "100 K": 9.3, "200 K": 19.4, "298 K": 27.1, "600 K": 42.8, "1000 K": 55.2}, "isochoric_heat_capacity_J_per_K_mol_atoms": {"50 K": 6.0, "100 K": 11.3, "200 K": 17.7, "298 K": 20.8, "600 K": 23.7, "1000 K": 24.5}, "isochoric_specific_heat_at_298_K_J_per_g_K": 0.331, "mean_on_site_force_constant_N_per_m": {"Ba": 88, "Mg": 174, "Ge": 358, "N": 154}, "rms_displacement_along_one_axis_at_298_K_Å": {"Ba": 0.1, "Mg": 0.083, "Ge": 0.075, "N": 0.1}, "rms_displacement_along_one_axis_at_0_K_Å": {"Ba": 0.039, "Mg": 0.051, "Ge": 0.037, "N": 0.062}, "rms_displacement_by_axis_at_298_K_Å": {"Ba": {"a": 0.095, "b": 0.106, "c": 0.098}, "Mg": {"a": 0.084, "b": 0.076, "c": 0.089}, "Ge": {"a": 0.075, "b": 0.071, "c": 0.079}, "N": {"a": 0.106, "b": 0.086, "c": 0.107}}}, "ground_state": {"method": "r²SCAN", "program": "dft", "energy_above_hull_meV_per_atom": 0, "magnetic_order": "none"}, "notes_on_the_results": {"notes": ["The optical frequencies at Γ are without the shift of the longitudinal modes, which takes none above the highest.", "The zone's boundary is listed only where a wave doubles the cell. The softest mode there has 81% of its kinetic energy on Ba, and moves the atoms mostly along b. Ba moves furthest."]}, "run_times": {"this_property": ["r²SCAN single point, 132 runs: from 34 s (36 atoms, 64 k-points) to 1.8 min (72 atoms, 32 k-points) on 16 vCPUs (AMD EPYC), summing to 2.7 h.", "r²SCAN DFPT permittivity and Born charges with their ground state (36 atoms, 24 k-points, further k-points of its own for the field's response): 52 s on 16 vCPUs (AMD EPYC).", "phonopy, phonon spectrum and thermal properties from given force constants (36 atoms): 6 s on 4 vCPUs (AMD EPYC).", "phonopy, phonon density of states from given force constants (36 atoms): 3 s on 4 vCPUs (AMD EPYC).", "phonopy, phonon dispersion from given force constants (36 atoms): 2 s on 4 vCPUs (AMD EPYC).", "Together these used 44 vCPU-hours."]}}